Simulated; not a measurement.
{"film": "amorphous In–Ga oxide (In:Ga = 1:1)", "defect": "none", "method": "Plane-wave PAW DFT in VASP 6.6.1, with the potentials In_d, Ga_d_GW, Zn, O and H, at 450 eV, in a periodic amorphous cell of about 72 metal atoms, made self-consistent at the one k-point (¼, ¼, ¼). Each run begins with a rough one in PBEsol, which in a charged cell gives a BRMIX warning, as it starts from neutral atoms. Every run is a single point at a structure that r²SCAN relaxed in our DFT code, in a cell that a learned potential had quenched. r²SCAN and LAK are meta-GGAs, and HSE06 is a screened hybrid. A shift is a core electron's binding energy, as XPS sees it, less its element's mean in the perfect cell. An initial-state shift has no hole, and is that of the depth of r²SCAN's 1s level, for the metals too. A shift with the hole comes from the cost in total energy of taking an electron from one atom's O 1s, In 3d, Ga 2p or Zn 2p shell and out of the cell, while the valence electrons relax, without spin, and the atoms and the other core electrons are held. That cost less the 1s level's depth is set against its mean over eight O, or two atoms of that metal, drawn at random from the perfect cell, and the difference is added to the initial-state shift. So a cell's drawn atoms of one element have the same mean shift in every method, and the methods' agreement on the metals is partly by construction. The crystals were relaxed in r²SCAN in VASP, and then run likewise. In, Ga and Zn count as bonded to O within 2.65, 2.35 and 2.5 Å, and to H within 2.45, 2.2 and 2.25, and H to O within 1.3.", "film's_making": "The film is modelled by 8 cubic, periodic and stoichiometric cells of 180 atoms, with no surface and no hydrogen of their own. A learned potential cooled each from a melt, at 10 K/ps from 1,900 to 700 K, at no pressure. r²SCAN relaxed the cells to zero pressure, though a cube keeps a shear stress of about 1 GPa, and aged them: it put a vacancy (neutral, and +2) or a proton at each O, or a hydride beside each metal atom, relaxed, undid that and relaxed again, and kept any form that was over 0.04 eV lower with no O–O or metal–metal bond. A wider search can still find lower ones. A sputtered or ALD film isn't made so, and its structure may differ.", "known_errors": "An initial-state shift can have the wrong sign beside a defect: in our first 450 or so defects, r²SCAN's hole added 0.4 to 1.0 eV at a hydroxyl, and took 0.3 to 1.0 eV from a metal with trapped electrons, 0.2 ± 0.1 from a hydride's metal and 0.1 ± 0.2 from an O beside a vacancy. Beside a charged defect that was alone, with no free carriers, the shifts would be roughly 0.2 eV higher for each positive charge and lower for each negative one, which can be 100% of them, and that isn't added. The few drawn atoms leave the zero of the shifts with a hole unsure by about 0.04 eV, or 8% of a shift of 0.5 eV. In five defects' cells, a cutoff of 600 eV or four k-points moved r²SCAN's shifts by at most 0.01 eV, or 2% of their mean size. Between gases, such shifts were within about 5% of those of PySCF with all electrons, though each metal had only two or three gases. No larger cell was tried, and no second code has repeated a film.", "lab_check": "Against hydroxyls' measured O 1s shifts in eight crystalline hydroxides and oxyhydroxides, r²SCAN's were 14% (0.16 eV) off on average, mostly too small, which passes our bar of 25%. LAK's and HSE06's were 12% off. In amorphous InGaZnO₄, ZnGa₂O₄ and ZnAl₂O₄, seven separations of O 1s from a metal's line, less the same in that metal's own oxide, were 92% (0.23 eV) off in r²SCAN, which misses that bar, though the sources themselves scatter by 0.1 to 0.3 eV. The shifts of metal–metal bonds in GaSe and InSe had the right sign and were 33% too small, but are too few for a test. No shift at a vacancy or a hydride was checked.", "series": "XPS shifts: perfect cells of amorphous In–Ga oxide (In:Ga = 1:1)", "cell": {"name": "cell 2", "atoms": "In36 Ga36 O108", "side_Å": 13.21, "film's_density_g/cm³": 6.02}, "atoms": [{"line": "In 3d of atom 11", "neighbours": "O at 2.05, 2.06, 2.13, 2.17 and 2.20 Å; nearest metal Ga at 3.07 Å", "initial-state_shift_in_r²SCAN_eV": -0.14, "shift_with_the_hole_eV": {"r²SCAN": -0.13, "LAK": -0.14, "HSE06": -0.13}}, {"line": "In 3d of atom 35", "neighbours": "O at 2.10, 2.10, 2.11, 2.12 and 2.15 Å; nearest metal In at 3.12 Å", "initial-state_shift_in_r²SCAN_eV": 0.15, "shift_with_the_hole_eV": {"r²SCAN": 0.13, "LAK": 0.14, "HSE06": 0.13}}, {"line": "Ga 2p of atom 37", "neighbours": "O at 1.83, 1.87, 1.88, 1.98 and 2.22 Å; nearest metal Ga at 3.09 Å", "initial-state_shift_in_r²SCAN_eV": -0.12, "shift_with_the_hole_eV": {"r²SCAN": -0.14, "LAK": -0.13, "HSE06": -0.14}}, {"line": "Ga 2p of atom 62", "neighbours": "O at 1.86, 1.93, 1.93, 1.94 and 2.01 Å; nearest metal In at 2.98 Å", "initial-state_shift_in_r²SCAN_eV": -0.35, "shift_with_the_hole_eV": {"r²SCAN": -0.33, "LAK": -0.34, "HSE06": -0.33}}, {"line": "O 1s of atom 92", "neighbours_(and_how_many_O_each_metal_has)": "Ga at 1.82 Å (4 O), Ga at 1.93 Å (5 O), In at 2.20 Å (5 O)", "initial-state_shift_in_r²SCAN_eV": -0.16, "shift_with_the_hole_eV": {"r²SCAN": -0.03, "LAK": -0.03, "HSE06": -0.04}}, {"line": "O 1s of atom 108", "neighbours_(and_how_many_O_each_metal_has)": "Ga at 1.86 Å (5 O), In at 2.10 Å (5 O), In at 2.17 Å (6 O), Ga at 2.31 Å (5 O)", "initial-state_shift_in_r²SCAN_eV": 0.08, "shift_with_the_hole_eV": {"r²SCAN": 0.05, "LAK": 0.02, "HSE06": 0.05}}, {"line": "O 1s of atom 122", "neighbours_(and_how_many_O_each_metal_has)": "In at 2.07 Å (5 O), In at 2.07 Å (6 O), In at 2.08 Å (6 O)", "initial-state_shift_in_r²SCAN_eV": -0.42, "shift_with_the_hole_eV": {"r²SCAN": -0.52, "LAK": -0.52, "HSE06": -0.52}}, {"line": "O 1s of atom 132", "neighbours_(and_how_many_O_each_metal_has)": "Ga at 1.84 Å (5 O), In at 2.10 Å (5 O), In at 2.14 Å (6 O)", "initial-state_shift_in_r²SCAN_eV": 0.1, "shift_with_the_hole_eV": {"r²SCAN": 0.12, "LAK": 0.13, "HSE06": 0.11}}, {"line": "O 1s of atom 142", "neighbours_(and_how_many_O_each_metal_has)": "Ga at 1.88 Å (4 O), Ga at 1.93 Å (5 O), Ga at 1.98 Å (5 O)", "initial-state_shift_in_r²SCAN_eV": 0.47, "shift_with_the_hole_eV": {"r²SCAN": 0.63, "LAK": 0.65, "HSE06": 0.62}}, {"line": "O 1s of atom 143", "neighbours_(and_how_many_O_each_metal_has)": "Ga at 1.88 Å (5 O), Ga at 2.02 Å (5 O), In at 2.20 Å (6 O), In at 2.23 Å (5 O)", "initial-state_shift_in_r²SCAN_eV": 0.17, "shift_with_the_hole_eV": {"r²SCAN": 0.2, "LAK": 0.19, "HSE06": 0.2}}, {"line": "O 1s of atom 159", "neighbours_(and_how_many_O_each_metal_has)": "Ga at 1.86 Å (4 O), In at 2.12 Å (5 O), In at 2.24 Å (6 O), In at 2.59 Å (6 O)", "initial-state_shift_in_r²SCAN_eV": 0.22, "shift_with_the_hole_eV": {"r²SCAN": 0.13, "LAK": 0.13, "HSE06": 0.14}}, {"line": "O 1s of atom 169", "neighbours_(and_how_many_O_each_metal_has)": "Ga at 1.95 Å (5 O), In at 2.08 Å (5 O), In at 2.27 Å (6 O), In at 2.39 Å (6 O)", "initial-state_shift_in_r²SCAN_eV": 0.58, "shift_with_the_hole_eV": {"r²SCAN": 0.46, "LAK": 0.48, "HSE06": 0.47}}], "initial-state_shifts_of_all_its_atoms_in_r²SCAN_eV": {"In": {"atoms": 36, "standard_deviation": 0.31, "least": -0.6, "most": 0.64, "mean_by_neighbours,_where_three_or_more_have_them": {"the 13 with 5 O": 0.11, "the 23 with 6 O": -0.06}}, "Ga": {"atoms": 36, "standard_deviation": 0.27, "least": -0.68, "most": 0.48, "mean_by_neighbours,_where_three_or_more_have_them": {"the 16 with 4 O": 0.03, "the 19 with 5 O": -0.01}}, "O": {"atoms": 108, "standard_deviation": 0.38, "least": -0.96, "most": 1.05, "mean_by_neighbours,_where_three_or_more_have_them": {"the 9 with Ga3": 0.36, "the 34 with In2Ga": -0.25, "the 20 with In2Ga2": 0.15, "the 5 with In3": -0.41, "the 20 with In3Ga": 0.16, "the 16 with InGa2": -0.02, "the 4 with InGa3": 0.33}}}, "mean_binding_energy_of_O_1s_less_a_metal_line's,_less_the_same_in_its_crystalline_oxide_eV": {"In 3d, against In₂O₃": {"r²SCAN": 0.06, "LAK": 0.09, "HSE06": 0.04}, "Ga 2p, against β-Ga₂O₃": {"r²SCAN": -0.36, "LAK": -0.34, "HSE06": -0.34}}, "mean_seconds_for_one_hole_on_16_vCPUs,_with_the_last_two_starting_from_r²SCAN's_orbitals": {"the start in PBEsol": 364, "r²SCAN": 526, "LAK": 650, "HSE06": 2956}, "run_times": ["r²SCAN ground state, with core levels and field gradients, in VASP (180 atoms): 407 s on 16 vCPUs (AMD EPYC).", "single points with a core hole in r²SCAN, then LAK, then HSE06, in VASP, 12 runs (180 atoms): 2,744 to 5,512 s each on 16 vCPUs (AMD EPYC, Intel Xeon).", "LAK ground state, with core levels and field gradients, in VASP (180 atoms): 753 s on 16 vCPUs (Intel Xeon).", "HSE06 ground state, with core levels and field gradients, in VASP (180 atoms): 3,453 s on 16 vCPUs (Intel Xeon)."]}